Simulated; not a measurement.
{"formula": "Sr2Au4In2Al", "space_group": "I4/mmm", "property": "electric field gradients and quadrupole couplings", "method": {"name": "r²SCAN", "program": "dft", "known_error": "These runs use's own PAW data, which differ from the ground state's."}, "notes": ["The gradients are for atoms at rest. Vzz is the tensor's principal value of largest size. A coupling is the size of eQVzz/h, for the isotope's tabulated quadrupole moment Q (Stone, IAEA, INDC(NDS)-0833, 2021).", "Spin–orbit coupling is left out, which can move the gradients at and beside Au and In. In our tests it moved some heavy elements' by next to nothing, and Bi's in Bi₂Se₃ by over half."], "caution": "Some of these results are doubtful; see the notes after them.", "values": {"sites": {"Sr": {"Vzz_1e21_V_per_m2": null}, "Au": {"Vzz_1e21_V_per_m2": -20.9, "asymmetry": 0.33, "Vzz_axis": "at right angles to c (towards a neighbouring Al)", "isotope": "197Au", "quadrupole_coupling_size_MHz": 276, "highest_NQR_line_MHz": 141}, "In": {"Vzz_1e21_V_per_m2": 1.38, "asymmetry": 0.0, "isotope": "115In", "quadrupole_coupling_size_MHz": 25.7, "highest_NQR_line_MHz": 4.28}, "Al": {"Vzz_1e21_V_per_m2": 3.27, "asymmetry": 0.0, "isotope": "27Al", "quadrupole_coupling_size_MHz": 11.6, "highest_NQR_line_MHz": 3.48}}}, "structure": {"cell": {"a": 6.984, "c": 8.888}, "sites": [["Sr", "4d", 0, 0.5, 0.25], ["Au", "8h", 0.2571, 0.2571, 0], ["In", "4e", 0, 0, 0.3211], ["Al", "2a", 0, 0, 0]], "relaxed_in": "r²SCAN", "starting_structure": "a calculated one from the Alexandria database"}, "ground_state": {"method": "r²SCAN", "program": "dft", "energy_above_hull_meV_per_atom": 124, "magnetic_order": "none"}, "notes_on_the_results": {"notes": ["In 10²¹ V/m², Vzz comes out as −0.06 (asymmetry 0.00) at Sr. That isn't given as a value, since it changes much with the k-points.", "By Löwdin's projections in the DFT code, Au's d orbitals hold 9.69 electrons, and dxy + dx²−y² − (dxz + dyz)/2 − dz² is +0.06, with z along the axis of Vzz. These counts move charge from anions to cations, so they compare only between sites with like neighbours, and to about 0.03 electron. A positive imbalance makes Vzz more positive, but uneven p orbitals, which aren't counted, often outweigh it.", "The gradient at Au is less sure than the known error says. Those of linear gold(I) were 11 to 38% too small, and those of square-planar gold(III) up to 1.9 mm/s off, most of all where the measured one is near zero.", "At In and Al, a coarser mesh of k-points may change the gradient by up to a quarter, or by 0.04 × 10²¹ V/m² where it is small."]}, "run_times": {"this_property": ["r²SCAN single point with electric field gradients (9 atoms, 2,000 k-points): 75 s on 4 vCPUs (Intel Xeon).", "r²SCAN single point with electric field gradients on a coarser k-mesh as a check (9 atoms, 10×10×10 k-mesh): 27 s on 4 vCPUs (Intel Xeon).", "r²SCAN single point (9 atoms, 432 k-points): 33 s on 4 vCPUs (Intel Xeon).", "Together these used 9.0 vCPU-minutes."]}}